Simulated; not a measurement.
{"series": "The ions of Ni(OH)₂₋ₙ(Me-amd)ₙ, in the gas", "what_changes": "the number of OH ligands that Me-amd replaces, n", "about": "These values are gathered from the members' own records, and the series may have further members that aren't given here. A pair of members is compared in the methods that have both. The methods disagree on it if two put it in opposite orders, each by more than any stated margin, and it's otherwise too close to tell if one is within that margin. Signs are counted likewise. A percentage is null where the mean size is within the margin. Agreement between methods doesn't show that they're right.", "quantities": [{"quantity": "the vertical ionisation energy, in eV", "methods_and_checks": ["Single points in PySCF, in a triple-zeta basis with diffuse functions (quadruple zeta for CCSD(T)), on ωB97X-D3(BJ) structures, with a shared spin–orbit shift and, unless the value is vertical, zero-point energy. A member may never have been made. The check that follows covers only the members that are marked as within it. On 24 measured vertical ionisation energies of transition metals' compounds (d⁰ and d¹⁰ halides and oxides, metallocenes and two carbonyls), ωB97M-V is off by a mean of 0.22 eV (2.3%), which passes the limit of 5% that was set beforehand, as do its trends."], "members": [{"member": "Ni(OH)2", "note": "In B2GP-PLYP-D3(BJ), Ni(OH)2⁺ at the neutral's structure slid away from the electronic state that it started in.", "ωB97M-V": 10.58, "PBE0-D3(BJ)": 10.25, "r²SCAN-D4": 9.98, "B2GP-PLYP-D3(BJ)": 10.9, "CCSD(T)": 10.71}, {"member": "Ni(OH)(Me-amd)", "ωB97M-V": 7.76, "PBE0-D3(BJ)": 7.6, "r²SCAN-D4": 7.43, "B2GP-PLYP-D3(BJ)": 7.88}, {"member": "Ni(Me-amd)2", "note": "ωB97M-V lies 0.32 eV outside the other functionals' range for this value, so the main value is unsure. In smaller compounds of transition metals where it did so, CCSD(T) usually lay towards the others.", "ωB97M-V": 6.73, "PBE0-D3(BJ)": 6.39, "r²SCAN-D4": 6.03, "B2GP-PLYP-D3(BJ)": 6.41}], "agreement": {"margin": 0.05, "all methods": {"on_each_member's_sign": {"agree": 3, "disagree": 0}, "on_each_pair's_order": {"agree": 3, "disagree": 0}}, "PBE0-D3(BJ) against ωB97M-V": {"on_each_member's_sign": {"agree": 3, "disagree": 0}, "on_each_pair's_order": {"agree": 3, "disagree": 0}, "mean_difference": -0.277, "mean_absolute_difference_as_percent_of_the_mean_size": 3.3, "mean_absolute_difference_in_changes_between_members_as_percent_of_their_mean_size": 4.7}, "r²SCAN-D4 against ωB97M-V": {"on_each_member's_sign": {"agree": 3, "disagree": 0}, "on_each_pair's_order": {"agree": 3, "disagree": 0}, "mean_difference": -0.543, "mean_absolute_difference_as_percent_of_the_mean_size": 6.5, "mean_absolute_difference_in_changes_between_members_as_percent_of_their_mean_size": 9.6}, "B2GP-PLYP-D3(BJ) against ωB97M-V": {"on_each_member's_sign": {"agree": 3, "disagree": 0}, "on_each_pair's_order": {"agree": 3, "disagree": 0}, "mean_difference": 0.04, "mean_absolute_difference_as_percent_of_the_mean_size": 3.0, "mean_absolute_difference_in_changes_between_members_as_percent_of_their_mean_size": 16.6}}}, {"quantity": "the adiabatic ionisation energy, in eV", "methods_and_checks": ["Single points in PySCF, in a triple-zeta basis with diffuse functions (quadruple zeta for CCSD(T)), on ωB97X-D3(BJ) structures, with a shared spin–orbit shift and, unless the value is vertical, zero-point energy. A member may never have been made. Each ion has the lowest form that any start reached. Other isomers weren't searched for, and may lie lower. The check that follows covers only the members that are marked as within it. On 23 measured adiabatic ionisation energies of transition metals' compounds (small oxides, carbonyls, Cp compounds and three monofluorides), ωB97M-V is off by a mean of 0.22 eV (2.9%), which passes the limit of 5% that was set beforehand, as do its trends."], "members": [{"member": "Ni(OH)2", "ωB97M-V": 10.25, "PBE0-D3(BJ)": 9.98, "r²SCAN-D4": 9.71, "B2GP-PLYP-D3(BJ)": 10.73, "CCSD(T)": 10.38}, {"member": "Ni(OH)(Me-amd)", "note": "The doublet of Ni(OH)(Me-amd)⁺ lies too close to its quartet to be sure of its spin.", "ωB97M-V": 7.5, "PBE0-D3(BJ)": 7.35, "r²SCAN-D4": 7.2, "B2GP-PLYP-D3(BJ)": 7.61}, {"member": "Ni(Me-amd)2", "note": "In B2GP-PLYP-D3(BJ) the adiabatic ionisation energy is above the vertical one, by up to 0.37 eV in electronic energy, which a method's own lowest structures and states couldn't give. These are single points on ωB97X-D3(BJ)'s, so at least one of the two values is poor there. In the reference determinant of B2GP-PLYP-D3(BJ), Ni(Me-amd)2⁺ is a mixture of spins (⟨S²⟩ is 1.00, against 0.75 for a pure doublet), which makes B2GP-PLYP-D3(BJ) less sure. Its own record has more doubts.", "ωB97M-V": 6.51, "PBE0-D3(BJ)": 6.16, "r²SCAN-D4": 5.79, "B2GP-PLYP-D3(BJ)": 6.8}], "agreement": {"margin": 0.05, "all methods": {"on_each_member's_sign": {"agree": 3, "disagree": 0}, "on_each_pair's_order": {"agree": 3, "disagree": 0}}, "PBE0-D3(BJ) against ωB97M-V": {"on_each_member's_sign": {"agree": 3, "disagree": 0}, "on_each_pair's_order": {"agree": 3, "disagree": 0}, "mean_difference": -0.257, "mean_absolute_difference_as_percent_of_the_mean_size": 3.2, "mean_absolute_difference_in_changes_between_members_as_percent_of_their_mean_size": 5.3}, "r²SCAN-D4 against ωB97M-V": {"on_each_member's_sign": {"agree": 3, "disagree": 0}, "on_each_pair's_order": {"agree": 3, "disagree": 0}, "mean_difference": -0.52, "mean_absolute_difference_as_percent_of_the_mean_size": 6.4, "mean_absolute_difference_in_changes_between_members_as_percent_of_their_mean_size": 11.2}, "B2GP-PLYP-D3(BJ) against ωB97M-V": {"on_each_member's_sign": {"agree": 3, "disagree": 0}, "on_each_pair's_order": {"agree": 3, "disagree": 0}, "mean_difference": 0.293, "mean_absolute_difference_as_percent_of_the_mean_size": 3.6, "mean_absolute_difference_in_changes_between_members_as_percent_of_their_mean_size": 9.9}}}, {"quantity": "the adiabatic electron affinity, in eV", "methods_and_checks": ["Single points in PySCF, in a triple-zeta basis with diffuse functions (quadruple zeta for CCSD(T)), on ωB97X-D3(BJ) structures, with a shared spin–orbit shift and, unless the value is vertical, zero-point energy. A member may never have been made. Each ion has the lowest form that any start reached. Other isomers weren't searched for, and may lie lower. The check that follows covers only the members that are marked as within it. On 36 measured adiabatic electron affinities of transition metals' compounds (mostly oxides and carbonyls, with only two halides), ωB97M-V is off by a mean of 0.20 eV (9.8%), which passes the limit of 12% that was set beforehand, as do its trends."], "members": [{"member": "Ni(OH)2", "note": "In the reference determinant of B2GP-PLYP-D3(BJ), Ni(OH)2⁻ is a mixture of spins (⟨S²⟩ is 1.22, against 0.75 for a pure doublet), which makes B2GP-PLYP-D3(BJ) less sure.", "ωB97M-V": 1.62, "PBE0-D3(BJ)": 1.53, "r²SCAN-D4": 1.54, "B2GP-PLYP-D3(BJ)": 1.58, "CCSD(T)": 1.76}, {"member": "Ni(OH)(Me-amd)", "note": "The double hybrid lies 0.67 eV outside the other functionals' range for this value. Either side may be wrong, as where one determinant describes a species badly. In the reference determinant of B2GP-PLYP-D3(BJ), Ni(OH)(Me-amd)⁻ is a mixture of spins (⟨S²⟩ is 1.56, against 0.75 for a pure doublet), which makes B2GP-PLYP-D3(BJ) less sure. Its own record has more doubts.", "ωB97M-V": 0.87, "PBE0-D3(BJ)": 0.78, "r²SCAN-D4": 0.78, "B2GP-PLYP-D3(BJ)": 0.11}, {"member": "Ni(Me-amd)2", "ωB97M-V": 0.26, "PBE0-D3(BJ)": 0.25, "r²SCAN-D4": 0.09, "B2GP-PLYP-D3(BJ)": 0.63}], "agreement": {"margin": 0.05, "all methods": {"on_each_member's_sign": {"agree": 3, "disagree": 0}, "on_each_pair's_order": {"agree": 2, "disagree": 1}}, "PBE0-D3(BJ) against ωB97M-V": {"on_each_member's_sign": {"agree": 3, "disagree": 0}, "on_each_pair's_order": {"agree": 3, "disagree": 0}, "mean_difference": -0.0633, "mean_absolute_difference_as_percent_of_the_mean_size": 6.9, "mean_absolute_difference_in_changes_between_members_as_percent_of_their_mean_size": 5.9}, "r²SCAN-D4 against ωB97M-V": {"on_each_member's_sign": {"agree": 3, "disagree": 0}, "on_each_pair's_order": {"agree": 3, "disagree": 0}, "mean_difference": -0.113, "mean_absolute_difference_as_percent_of_the_mean_size": 12.4, "mean_absolute_difference_in_changes_between_members_as_percent_of_their_mean_size": 6.6}, "B2GP-PLYP-D3(BJ) against ωB97M-V": {"on_each_member's_sign": {"agree": 3, "disagree": 0}, "on_each_pair's_order": {"agree": 2, "disagree": 1}, "mean_difference": -0.143, "mean_absolute_difference_as_percent_of_the_mean_size": 42.5, "mean_absolute_difference_in_changes_between_members_as_percent_of_their_mean_size": 83.1}}}, {"quantity": "the peak of the total cross section for ionisation by electrons, in Å²", "methods_and_checks": ["The binary-encounter-Bethe (BEB) model, on PySCF's Hartree–Fock orbitals with its threshold moved to DFT's ionisation energy, or on G₀W₀'s levels from ωB97X-D3(BJ). Both have core potentials beyond Ne. On 1 measured peak cross section of a transition metal's compound, BEB on Hartree–Fock's levels is off by 0.30 Å² (2.0%), but that is too few to judge."], "members": [{"member": "Ni(OH)2", "BEB on Hartree–Fock's levels": 6.48, "BEB on G₀W₀'s levels": 7.74}, {"member": "Ni(OH)(Me-amd)", "BEB on Hartree–Fock's levels": 17.9, "BEB on G₀W₀'s levels": 20.7}, {"member": "Ni(Me-amd)2", "BEB on Hartree–Fock's levels": 30.2, "BEB on G₀W₀'s levels": 36.9}], "agreement": {"BEB on G₀W₀'s levels against BEB on Hartree–Fock's levels": {"on_each_member's_sign": {"agree": 3, "disagree": 0}, "on_each_pair's_order": {"agree": 3, "disagree": 0}, "mean_difference": 3.59, "mean_absolute_difference_as_percent_of_the_mean_size": 19.7, "mean_absolute_difference_in_changes_between_members_as_percent_of_their_mean_size": 22.9}}}, {"quantity": "the mean static electronic polarisability, in Å³", "methods_and_checks": ["ωB97M-V without its VV10 term, in PySCF, with all electrons in x2c-TZVPPall and diffuse functions. The polarisability is the electronic part alone, from the dipole in small static fields. The check that follows covers only the members that are marked as within it. On 16 measured polarisabilities (of hydrides, halides, three metallocenes and OsO4), ωB97M-V is off by a mean of 0.31 Å³ (3.6%), which passes the limit of 6% that was set beforehand, as do its trends."], "members": [{"member": "Ni(OH)2", "ωB97M-V": 5.28}, {"member": "Ni(OH)(Me-amd)", "ωB97M-V": 14.6}, {"member": "Ni(Me-amd)2", "ωB97M-V": 23.8}]}]}